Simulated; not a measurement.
{"formula": "Na10SrSi12", "space_group": "I-43m", "property": "spin–orbit splittings at the band edges", "method": {"name": "r²SCAN with spin–orbit coupling", "program": "dft", "known_error": "In our tests on 11 semiconductors with no atom heavier than tellurium, r²SCAN's split-off energies were typically 5% under the measured ones (in Carrier and Wei, arXiv:cond-mat/0403409), while its gaps are usually too narrow, and its spin splittings have had only one test against measurement (Sakano et al., arXiv:1205.3005)."}, "notes": ["The bands, and so the gap, were made self-consistent with spin–orbit coupling, with no atom moved.", "Coordinates of k are in the reciprocal axes of the conventional cell.", "The remaining notes are on the crystal's structure and ground state.", "The gap in r²SCAN is typically 20 to 30% too narrow, by our tests."], "structure": {"cell": {"a": 10.22}, "sites": [["Na", "8c", 0.2001, 0.2001, 0.2001], ["Na", "12d", 0.25, 0.5, 0], ["Sr", "2a", 0, 0, 0], ["Si", "24g", 0.0866, 0.0866, 0.7374]], "relaxed_in": "r²SCAN", "starting_structure": "a guess, made by putting other elements into another crystal's structure, and relaxing or resizing it with learned potentials"}, "values": {"r²SCAN_gap_without_the_coupling_eV": 1.16, "r²SCAN_gap_with_the_coupling_eV": 1.16, "valence_top_at": "near k = (0.17, 0, 0)", "conduction_bottom_at": "N", "valence_spin_splitting_meV": 0, "conduction_spin_splitting_meV": 0, "conduction_spin_splitting_coefficient_α_eV_Å": "under 0.05"}, "ground_state": {"method": "r²SCAN", "program": "dft", "energy_above_hull_meV_per_atom": 61, "magnetic_order": "none"}, "notes_on_the_results": {"notes": ["Without the coupling, neither edge is a threefold level that lies clear of the other bands, so no split-off energy is given.", "Spins at the valence edge: the band's two branches lie within 1 meV of each other. The edge lies 0.102 Å⁻¹ from Γ, where time reversal makes them meet, and 3.7 meV higher than the band there. That is more than the splitting, so the edge has been moved by something else, and no linear coefficient describes it.", "Spins at the conduction edge: the band's two branches lie within 1 meV of each other. Near N they have no splitting that is linear in k, or one with a coefficient under 0.05 eV Å. The fit gives about 0.009, which is too small to be resolved here."]}, "run_times": {"this_property": ["r²SCAN+SOC single point with band energies (23 atoms, 3×3×3 k-mesh, with a search for the band edges over many further k-points): 66 s on 16 vCPUs (Intel Xeon)."]}}